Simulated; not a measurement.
{"formula": "KTlCaCl4", "space_group": "I4mm", "property": "relaxed structure and formation energy", "method": {"name": "r²SCAN+rVV10", "program": "our DFT code"}, "notes": ["A learned potential took the relaxation's first steps, and DFT finished it. No distortion of lower symmetry was looked for, except any that an order of spins or orbitals brings, so the crystal may be unstable against one.", "The values with spin–orbit coupling rest on a further run, with no atom moved. All the others leave it out. In our tests on six compounds, our DFT code and VASP differed by 0.01 eV per atom on average in the coupling's effect on the formation energy.", "The hull is built from a list of measured and predicted phases of these elements, in the same method. Most of those were relaxed by a learned potential and then loosely by DFT, which in a few left the potential's cell as it was.", "Without spin–orbit coupling, which lowers free atoms of Tl, Pb, Bi and Po, the cohesive energy is too high.", "A label such as Cl1 counts that element's sites, in the structure's order.", "The formation energy is relative to bcc K, hcp Tl, fcc Ca and Cl₂ molecules.", "Our list of phases has no other structure of this formula, so none was compared.", "Without spin–orbit coupling, the gap in r²SCAN+rVV10 of a halide of Tl or Pb is typically about 10% too narrow.", "With spin–orbit coupling a gap in r²SCAN+rVV10 is usually too narrow, so it needn't be nearer the real one than the gap without."], "values": {"formation_energy_eV_per_atom": -2.163, "energy_above_hull_meV_per_atom": 65, "cohesive_energy_eV_per_atom": 3.7, "band_gap_eV": 4.77, "gap_is_direct": true, "least_direct_gap_eV": 4.77, "density_g_per_cm3": 3.24, "volume_Å3_per_atom": 31.16, "magnetic_order": "none", "formation_energy_with_spin_orbit_eV_per_atom": -2.136, "band_gap_with_spin_orbit_eV": 4.36, "least_direct_gap_with_spin_orbit_eV": 4.36, "dimensions_of_bonding": 3, "is_polar": true, "nearest_neighbours_Å": {"Ca–Cl": 2.63, "Tl–Cl": 2.92, "K–Cl": 3.02}, "neighbours": {"K": "9 Cl (1 at 3.02, 4 at 3.35 and 4 at 3.75 Å)", "Tl": "1 Cl at 2.92 Å [4 more Cl at 3.54 Å]", "Ca": "6 Cl (4 at 2.63, 1 at 2.67 and 1 at 2.73 Å) [CaCl₆ octahedron]", "Cl1": "1 Ca at 2.73 Å, 1 Tl at 2.92 Å and 4 K at 3.75 Å", "Cl2": "1 Ca at 2.67 Å and 1 K at 3.02 Å", "Cl3": "2 Ca at 2.63 Å (175° apart) and 2 K at 3.35 Å"}, "lowest_mixture_of_other_formulas": [{"formula": "KCaCl3", "space_group": "Cmcm", "share_of_atoms": 0.714, "formation_energy_eV_per_atom": -2.634, "structure_is_by_analogy": true}, {"formula": "TlCl", "space_group": "Pm-3m", "share_of_atoms": 0.286, "formation_energy_eV_per_atom": -1.214, "structure_is_from": "the Materials Project"}], "energy_above_that_mixture_meV_per_atom": 65}, "structure": {"cell": {"a": 5.257, "c": 15.785}, "sites": [["K", "2a", 0, 0, 0], ["Tl", "2a", 0, 0, 0.2817], ["Ca", "2a", 0, 0, 0.6392], ["Cl", "2a", 0, 0, 0.4664], ["Cl", "2a", 0, 0, 0.8084], ["Cl", "4b", 0, 0.5, 0.1316]], "relaxed_in": "r²SCAN+rVV10", "before_relaxation": {"source": "a calculated one from the Alexandria database", "space_group": "I4mm", "cell": {"a": 5.357, "c": 16.084}, "sites": [["K", "2a", 0, 0, 0], ["Tl", "2a", 0, 0, 0.2876], ["Ca", "2a", 0, 0, 0.6403], ["Cl", "2a", 0, 0, 0.4686], ["Cl", "2a", 0, 0, 0.8083], ["Cl", "4b", 0, 0.5, 0.133]]}}, "notes_on_the_results": {"notes": ["Through its 6 Cl, Ca shares corners with 4 Ca (Ca–Cl–Ca 175°). That count leaves out K and Tl.", "No moments survive from a start with parallel spins.", "The band gap is direct, at a point near k = (0.51, 0, 0). The conduction bands are as low at the zone-boundary point k = (0.5, 0, 0.5), to within 0.01 eV. Here k is in the reciprocal axes of the conventional cell."], "on_the_method": {"known_error": "On compounds with a large volume per atom in our tests, it missed measured formation enthalpies by 0.06 eV per atom and volumes by 1.7% on average. Its competing phases and elements may have used any of our builds. Put on one zero, their energies agreed within 0.13 meV per atom in nine of ten, but about one magnetic run in fifty ended in another state."}}, "run_times": {"relaxation_and_ground_state": ["The learned potential PET-MAD, first guess at the structure, which DFT may not use (7 atoms): 10 s on 4 vCPUs (AMD EPYC).", "Our DFT code, r²SCAN+rVV10 single point, 3 runs (7 atoms): from 7 s (32 k-points) to 13 s (200 k-points) on 4 vCPUs (Intel Xeon), summing to 31 s.", "Our DFT code, r²SCAN+rVV10 relaxation (7 atoms, 36 k-points, 6 steps): 19 s on 4 vCPUs (Intel Xeon).", "Our DFT code, r²SCAN+rVV10 single point with band energies, 3 runs (7 atoms, 36 k-points): from 13 s (bands at 28 k-points) to 16 s (bands at 49 k-points) on 4 vCPUs (Intel Xeon), summing to 44 s.", "Our DFT code, r²SCAN+rVV10+SOC single point with band energies, 2 runs (7 atoms, 32 k-points): 7 s (bands at 12 k-points) and 14 s (with a search for the band edges over many further k-points) on 16 vCPUs (Intel Xeon).", "Together these used 13 vCPU-minutes."]}}